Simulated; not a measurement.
{"material": "P4₂/mnm TiO₂(100), distorted by relaxation, on Fm-3m TiC(100)", "what": "A dielectric film's permittivity, and the inverse capacitance of its ideal interface, calculated in r²SCAN+rVV10", "check_against_measurements": "The interface capacitance from this method failed its check against measurements, so it is only an ideal, abrupt interface's and shouldn't be taken for a real device's. On six measured capacitors it did worse than guessing, being about 60 m²/F too low for two of amorphous Al₂O₃, for which sapphire stood in, and from 7 too low to 9 too high for the others. The permittivities were far better than guessing, but also missed the bars that were set beforehand: the static one through a few crystals with soft modes, and the electronic one narrowly.", "cell": {"method": "Both lattices are from r²SCAN+rVV10 in VASP, and the electrode is strained to fit the film. This is the pair's smallest fit, whose faces needn't be those that would grow. The learned potential PET-MAD, with D3's dispersion, relaxed 32 placings and chose the endings and how the two lie. r²SCAN+rVV10 in our DFT code then relaxed the stack to 0.01 eV/Å, within any symmetry that it nearly had, and with the electrode's last 3 Å held where that potential left it. The DFT runs have no spin. It wasn't searched for unstable modes, and nothing tests whether the two would react.", "film": {"bulk_lattice_lengths_A": [4.587, 4.587, 2.957], "atoms": 60, "thickness_between_outer_atoms_A": 22.4, "plane_at_the_interface_before_relaxing": "2 O"}, "electrode": {"bulk_lattice_lengths_A": [4.326, 4.326, 4.326], "atoms": 30, "thickness_between_outer_atoms_A": 8.9, "plane_at_the_interface_before_relaxing": "3 Ti and 3 C", "strain_in_the_plane": "−0.0% and −3.3%"}, "shortest_distance_across": "2.01 Å, from the electrode's Ti to the film's O"}, "warnings": ["Some of these results are doubtful; see the notes after them."], "definitions": "The permittivity is along the film's normal. For a film of thickness t, 1/C per area is t/(ε ε₀) plus this one interface's inverse capacitance, and a capacitor's other interface adds its own. t counts from where the film would begin if all its atoms had the density of its middle, and each Å by which that plane is moved into the film adds 11.29/ε m²/F. A negative value only means that the film acts thinner than t. The added oxide thickness is the same quantity in Å of SiO₂. The electrode's imperfect screening is included. A small part of that, the Fermi level's rise within its bands, was worked out from its levels outside the program. Here t counts from 1.37 Å above the electrode's highest atom. Our DFT code's own output counts t from the input's dielectric_boundary, midway between the two sides, and lacks that small part, so it prints another value.", "with_relaxed_ions": {"method": "r²SCAN+rVV10, on 9×3 k-points with 0.15 eV of Gaussian smearing. A charged sheet over the film draws in 3×10¹² holes per cm², and the values come from a straight line through the potential's change in the film. The ions relax in its field, at 0 K, with the film free along its normal and in shear but clamped in its plane. Constant forces cancel those that the first relaxation left. Electrons were tried first, with frozen ions, and gave no value.", "program": "Our DFT code (PAW, 500 eV)", "known_error": "The permittivity was a median of 4% from measurements at room temperature, on 39 crystals, but four of the five measured above 30 came out 18 to 110% too high. The inverse capacitance failed its check, and in trials on about 40 stacks a thicker film, a tighter relaxation or an electrode's finer k-mesh moved it by up to 0.8 m²/F, but for one that then fell into another structure. Along one direction, this crystal's permittivity was 110% too high in a stack and 230% in the bulk.", "warnings": ["Some of these results are doubtful; see the notes after them."], "why_null": "The film is too thin or uneven for one permittivity, which varies by 11% in its middle.", "errors_from_the_lines_bend_and_any_leak_alone": {"permittivity": 20.0, "inverse_capacitance_m2_per_F": 0.09}, "static_permittivity": null, "inverse_interface_capacitance_m2_per_F": 0.4, "added_oxide_thickness_A": 0.1, "notes_on_the_results": {"warnings": ["The gate stack's results may be inaccurate because the permittivity varies by 11.4% near the middle of the film. Use a thicker film of one material.", "So high a permittivity rests on a soft mode, and is very sensitive to the lattice and the temperature."]}}, "with_frozen_ions": {"method": "r²SCAN+rVV10, on 9×3 k-points with 0.15 eV of Gaussian smearing. A charged sheet over the film draws in 3×10¹² holes per cm², and the values come from a straight line through the potential's change in the film. The ions are frozen. Electrons were tried first, with frozen ions, and gave no value.", "program": "Our DFT code (PAW, 500 eV)", "known_error": "The permittivity was 5% too high on average, against 36 measured crystals. This inverse capacitance wasn't compared with measurements. A k-mesh twice as fine moved it by up to 0.3 m²/F on ten electrodes. VASP repeated it within 0.5 on five of the six stacks that had a value in both codes.", "warnings": ["Some of these results are doubtful; see the notes after them."], "errors_from_the_lines_bend_and_any_leak_alone": {"permittivity": 0.03, "inverse_capacitance_m2_per_F": 0.1}, "electronic_permittivity": 6.49, "inverse_interface_capacitance_m2_per_F": 1.1, "added_oxide_thickness_A": 0.4, "notes_on_the_results": {"warnings": ["The gate stack's results may be far off because 0.1% of the carriers leaked into the film. Try fewer carriers or a smaller smearing width. If the film atoms closest to the channel are conducting, move dielectric_boundary past them."]}}, "bulk_crystal": {"method": "The dielectric response of the film's bulk crystal in r²SCAN+rVV10, along the film's normal, at 0 K and in a fixed cell", "program": "our DFT code", "known_error": "Against measurements, the electronic value was 5% too high on average (41 crystals). The static one was a median of 5% off (43), but up to 60% too high where a mode is soft, and over three times too high in rutile.", "warnings": ["Some of these results are doubtful; see the notes after them."], "pressure_at_this_lattice_GPa": -1.0, "static_permittivity": 311.0, "electronic_permittivity": 6.61, "notes_on_the_results": {"warnings": ["The static dielectric tensor may be off by 0.2% because a polar mode is soft. Rerun with .accuracy('high') and without any SCF tolerance, then compare the two tensors."]}}, "structure": {"about": "As relaxed above. The first 60 atoms are the film's.", "cell_in_the_plane_A": [[2.957, 0.0], [0.0, 9.175]], "symbols": "O Ti O O Ti O O Ti O O Ti O O Ti O O Ti O O Ti O O Ti O O Ti O O Ti O O Ti O O Ti O O Ti O O Ti O O Ti O O Ti O O Ti O O Ti O O Ti O O Ti O Ti C Ti C Ti C Ti C Ti C Ti C Ti C Ti C Ti C Ti C Ti C Ti C Ti C Ti C Ti C", "positions_A": "2.96 1.66 39.03; 1.48 2.16 38.06; 0.00 3.34 37.26; 1.48 0.95 36.68; 2.96 9.07 35.84; 1.48 3.67 34.92; 0.00 1.39 34.39; 1.48 2.19 33.49; 0.00 3.18 32.61; 1.48 0.88 32.10; 0.00 -0.07 31.19; 1.48 3.67 30.32; 0.00 1.38 29.81; 1.48 2.27 28.93; 0.00 3.17 28.02; 1.48 0.87 27.53; 0.00 -0.06 26.70; 1.48 3.65 25.73; 0.00 1.35 25.22; 1.48 2.13 24.30; 0.00 3.17 23.46; 1.48 0.83 22.93; 0.00 -0.10 21.93; 1.48 3.70 21.25; 0.00 1.40 20.72; 1.48 2.37 19.84; 0.00 3.29 18.99; 1.48 1.02 18.48; 0.00 0.00 17.69; 1.48 3.19 16.83; 2.96 6.21 39.02; 1.48 6.72 38.06; 0.00 7.92 37.28; 1.48 5.54 36.67; 2.96 4.49 35.80; 1.48 8.26 34.94; 0.00 5.98 34.39; 1.48 6.82 33.50; 0.00 7.78 32.61; 1.48 5.47 32.11; 0.00 4.52 31.25; 1.48 8.25 30.31; 0.00 5.95 29.81; 1.48 6.77 28.90; 0.00 7.75 28.03; 1.48 5.45 27.52; 0.00 4.52 26.57; 1.48 8.26 25.75; 0.00 5.96 25.22; 1.48 6.90 24.35; 0.00 7.77 23.44; 1.48 5.53 22.92; 0.00 4.53 22.17; 1.48 8.18 21.08; 2.96 5.86 20.46; 1.48 6.63 19.58; 2.96 7.73 18.80; 1.48 5.51 17.97; 0.00 4.29 17.23; 1.48 8.64 16.66; 1.48 9.11 6.11; 0.00 7.58 6.00; 0.00 7.59 8.21; 1.48 9.11 8.20; 1.48 9.12 10.38; 0.00 7.58 10.36; 0.00 7.59 12.52; 1.48 9.12 12.53; 1.48 9.09 14.69; 0.00 7.55 14.62; 1.48 6.06 6.11; 0.00 4.53 6.00; 0.00 4.53 8.21; 1.48 6.05 8.20; 1.48 6.05 10.38; 0.00 4.52 10.39; 0.00 4.51 12.56; 1.48 6.03 12.57; 1.48 6.10 14.64; 0.00 4.58 14.95; 1.48 3.00 6.11; 0.00 1.47 6.00; 0.00 1.47 8.21; 1.48 3.00 8.20; 1.48 3.00 10.39; 0.00 1.47 10.38; 0.00 1.47 12.57; 1.48 3.01 12.61; 1.48 2.98 14.83; 0.00 1.44 14.78"}, "notes_on_the_results": {"warnings": ["In the film's middle, bonds have changed by 0.04 Å rms and the spacing by +0.0%. So it is no longer quite the named crystal."]}, "run_times": ["structure search with the learned potential PET-MAD and D3 (90 atoms): 160 s on 16 vCPUs (AMD EPYC).", "r²SCAN+rVV10 relaxation of the stack in our DFT code (90 atoms): 322 s on 16 vCPUs (AMD EPYC).", "r²SCAN+rVV10 gating of the stack with frozen ions in our DFT code, 2 runs (90 atoms): 304 to 342 s each on 16 vCPUs (AMD EPYC).", "r²SCAN+rVV10 gating of the stack with relaxed ions in our DFT code (90 atoms): 872 s on 32 vCPUs (AMD EPYC).", "r²SCAN+rVV10 dielectric response of the bulk crystal in our DFT code (6 atoms): 30 s on 16 vCPUs (Intel Xeon)."]}